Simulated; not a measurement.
{"formula": "GeIrSe", "space_group": "P2_1", "property": "Mössbauer parameters", "of": {"nucleus": "193Ir"}, "method": {"name": "r²SCAN", "program": "dft", "known_error": "These runs use's own PAW data, which differ from the ground state's."}, "notes": ["Spin–orbit coupling is left out, which can move the gradients at and beside Ir. In our tests it moved some heavy elements' by next to nothing, and Bi's in Bi₂Se₃ by over half.", "The remaining notes are on the crystal's structure and ground state.", "With spin–orbit coupling a gap in r²SCAN is usually too narrow, so it needn't be nearer the real one than the gap without."], "values": {"sites": {"Ir1": {"isomer_shift_mm_per_s": -0.35, "quadrupole_splitting_mm_per_s": 2.39, "Vzz_1e21_V_per_m2": 15.4, "asymmetry": 0.11, "Vzz_axis": "at 88° to its shortest bond (to Ge)"}, "Ir2": {"isomer_shift_mm_per_s": -0.27, "quadrupole_splitting_mm_per_s": 3.44, "Vzz_1e21_V_per_m2": 20.8, "asymmetry": 0.68, "Vzz_axis": "at 29° to its shortest bond (to Ge)"}}, "mean_isomer_shift_mm_per_s": -0.31}, "structure": {"cell": {"a": 6.167, "b": 6.13, "c": 6.267, "beta": 113.92}, "sites": [["Ge", "2a", 0.1481, 0, 0.1285], ["Ge", "2a", 0.345, 0.494, 0.4279], ["Ir", "2a", 0.2708, 0.139, 0.5432], ["Ir", "2a", 0.2771, 0.64, 0.0442], ["Se", "2a", 0.1539, 0.7529, 0.6243], ["Se", "2a", 0.3368, 0.2591, 0.9382]], "relaxed_in": "r²SCAN", "starting_structure": "a calculated one from the Alexandria database"}, "ground_state": {"method": "r²SCAN", "program": "dft", "energy_above_hull_meV_per_atom": 43, "magnetic_order": "none"}, "notes_on_the_results": {"notes": ["The parameters are for atoms at rest. Velocities are for the γ ray of 73 keV. The splitting has the sign of eQVzz, for the ground level's tabulated quadrupole moment Q of +751 mb (Stone, IAEA, INDC(NDS)-0833, 2021). A site's number counts its element's sites in the structure's order.", "By Löwdin's projections in the DFT code, Ir1's d orbitals hold 8.00 electrons, and dxy + dx²−y² − (dxz + dyz)/2 − dz² is +0.12, with z along the axis of Vzz; Ir2's d orbitals hold 7.98 electrons, and dxy + dx²−y² − (dxz + dyz)/2 − dz² is +0.15, with z along the axis of Vzz. These counts move charge from anions to cations, so they compare only between sites with like neighbours, and to about 0.03 electron. A positive imbalance makes Vzz more positive, but uneven p orbitals, which aren't counted, often outweigh it.", "The isomer shift is against Ir metal, from the density at the nucleus by a straight line that is fitted to the measured shifts of 7 sites. So few sites make the known error itself unsure, and five of them are complex ions, which we calculated in salts of our own choice.", "The remaining notes are on the crystal's structure and ground state.", "The crystal lies 43 meV per atom above another structure of this formula, one built by analogy with a form of IrGeAs, in space group P2_1/c.", "At its size, the gap in r²SCAN is typically 20 to 40% too narrow, by our tests, and can be under half the real one."]}, "run_times": {"this_property": ["r²SCAN single point with electric field gradients (12 atoms, 180 k-points): 61 s on 4 vCPUs (Intel Xeon).", "r²SCAN single point (12 atoms, 180 k-points): 51 s on 4 vCPUs (AMD EPYC).", "Together these used 7.5 vCPU-minutes."]}}